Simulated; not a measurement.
{"formula": "Rb4Cl3F", "space_group": "Cmmm", "property": "relaxed structure and formation energy", "method": {"name": "r²SCAN+rVV10", "program": "dft"}, "notes": ["A learned potential took the relaxation's first steps, and DFT finished it. No distortion of lower symmetry was looked for, except any that an order of spins or orbitals brings, so the crystal may be unstable against one.", "The hull is built from a list of measured and predicted phases of these elements, in the same method. Most of those were relaxed by a learned potential and then loosely by DFT, which in a few left the potential's cell as it was.", "A label such as Rb1 counts that element's sites, in the structure's order.", "The formation energy is relative to bcc Rb, Cl₂ molecules and F₂ molecules.", "Our list of phases has no other structure of this formula, so none was compared.", "The gap of a halide in r²SCAN+rVV10 is typically 25 to 35% too narrow, by our tests."], "values": {"formation_energy_eV_per_atom": -2.394, "energy_above_hull_meV_per_atom": 46, "cohesive_energy_eV_per_atom": 3.41, "band_gap_eV": 5.27, "gap_is_direct": true, "least_direct_gap_eV": 5.27, "density_g_per_cm3": 3.06, "volume_Å3_per_atom": 31.67, "magnetic_order": "none", "dimensions_of_bonding": 3, "is_polar": false, "nearest_neighbours_Å": {"Rb–F": 2.94, "Rb–Cl": 3.17}, "neighbours": {"Rb1": "2 F at 3.02 Å and 4 Cl (2 at 3.17 and 2 at 3.32 Å) [RbF₂Cl₄ octahedron, angles 85 to 96°]", "Rb2": "1 F at 2.94 Å and 5 Cl (4 at 3.17 and 1 at 3.38 Å) [RbFCl₅ octahedron, angles 86 to 94°]", "Cl1": "6 Rb (4 at 3.32 and 2 at 3.38 Å)", "Cl2": "6 Rb at 3.17 Å", "F": "6 Rb (2 at 2.94 and 4 at 3.02 Å)"}, "lowest_mixture_of_other_formulas": [{"formula": "RbCl", "space_group": "Pm-3m", "share_of_atoms": 0.75, "formation_energy_eV_per_atom": -2.282, "structure_is_from": "the Materials Project"}, {"formula": "RbF", "space_group": "Fm-3m", "share_of_atoms": 0.25, "formation_energy_eV_per_atom": -2.916, "structure_is_from": "the Materials Project"}], "energy_above_that_mixture_meV_per_atom": 46}, "structure": {"cell": {"a": 8.96, "b": 12.643, "c": 4.473}, "sites": [["Rb", "4g", 0.2257, 0, 0], ["Rb", "4j", 0, 0.2327, 0.5], ["Cl", "2c", 0.5, 0, 0.5], ["Cl", "4e", 0.25, 0.25, 0], ["F", "2d", 0, 0, 0.5]], "relaxed_in": "r²SCAN+rVV10", "before_relaxation": {"source": "a calculated one from the Alexandria database", "space_group": "Cmmm", "cell": {"a": 9.243, "b": 12.925, "c": 4.536}, "sites": [["Rb", "4g", 0.2232, 0, 0], ["Rb", "4j", 0, 0.2332, 0.5], ["Cl", "2c", 0.5, 0, 0.5], ["Cl", "4e", 0.25, 0.25, 0], ["F", "2d", 0, 0, 0.5]]}}, "notes_on_the_results": {"notes": ["The RbCl in the mixture lies 5 meV per atom below its usual form, which is in space group Fm-3m (COD 9009736).", "The relaxed crystal is itself among the listed phases, one from Alexandria.", "No moments survive from a start with parallel spins.", "The band gap is direct, at Γ."], "on_the_method": {"known_error": "On compounds with a large volume per atom in our tests, it missed measured formation enthalpies by 0.06 eV per atom and volumes by 1.7% on average. Its competing phases and elements may have used any of our builds. Put on one zero, their energies agreed within 0.13 meV per atom in nine of ten, but about one magnetic run in fifty ended in another state."}}, "run_times": {"relaxation_and_ground_state": ["The learned potential PET-MAD, first guess at the structure, which DFT may not use (8 atoms): 13 s on 4 vCPUs (Intel Xeon).", "r²SCAN+rVV10 single point, 2 runs (8 atoms): 11 s (32 k-points, spin-polarised) and 12 s (144 k-points) on 4 vCPUs (Intel Xeon).", "r²SCAN+rVV10 relaxation (8 atoms, 32 k-points, 5 steps): 13 s on 4 vCPUs (Intel Xeon).", "r²SCAN+rVV10 single point with band energies, 2 runs (8 atoms, 45 k-points): 8 s (bands at 4 k-points) and 29 s (bands at 63 k-points) on 4 vCPUs (Intel Xeon).", "Together these used 5.7 vCPU-minutes."]}}